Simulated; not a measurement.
{"formula": "Sr2ZnHfSe5", "space_group": "Cmc2_1", "property": "electric field gradients and quadrupole couplings", "method": {"name": "r²SCAN+rVV10", "program": "dft", "known_error": "In our tests on 74 crystals, 83 quadrupole couplings of various elements lay typically 10% from the measured ones, and within 25% four times in five, though small ones can be far off."}, "notes": ["The gradients are for atoms at rest. Vzz is the tensor's principal value of largest size. A coupling is the size of eQVzz/h, for the isotope's tabulated quadrupole moment Q (Stone, IAEA, INDC(NDS)-0833, 2021). A site's number counts its element's sites in the structure's order.", "Spin–orbit coupling is left out, which can move the gradients at and beside Hf. In our tests it moved some heavy elements' by next to nothing, and Bi's in Bi₂Se₃ by over half."], "caution": "Some of these results are doubtful; see the notes after them.", "structure": {"cell": {"a": 4.018, "b": 17.902, "c": 12.694}, "sites": [["Sr", "4a", 0, 0.1098, 0], ["Sr", "4a", 0, 0.1251, 0.3697], ["Zn", "4a", 0, 0.4436, 0.2408], ["Hf", "4a", 0, 0.2088, 0.6654], ["Se", "4a", 0, 0.0588, 0.6331], ["Se", "4a", 0, 0.2855, 0.0232], ["Se", "4a", 0, 0.3032, 0.3106], ["Se", "4a", 0, 0.3544, 0.6801], ["Se", "4a", 0, 0.5006, 0.4081]], "relaxed_in": "r²SCAN+rVV10", "starting_structure": "a calculated one from the Alexandria database"}, "values": {"sites": {"Sr1": {"Vzz_1e21_V_per_m2": 5.27, "asymmetry": 0.88, "isotope": "87Sr", "quadrupole_coupling_size_MHz": 38.9, "highest_NQR_line_MHz": 6.06}, "Sr2": {"Vzz_1e21_V_per_m2": 2.89, "asymmetry": 0.09, "isotope": "87Sr", "quadrupole_coupling_size_MHz": 21.3, "highest_NQR_line_MHz": 3.55}, "Zn": {"Vzz_1e21_V_per_m2": 7.59, "asymmetry": 0.43, "Vzz_axis": "at 83° to its shortest bond (to Se)", "isotope": "67Zn", "quadrupole_coupling_size_MHz": 22.4, "highest_NQR_line_MHz": 6.5}, "Hf": {"Vzz_1e21_V_per_m2": -13.5, "asymmetry": 0.26, "isotope": "177Hf", "quadrupole_coupling_size_MHz": 1100, "highest_NQR_line_MHz": 234}, "Se1": {"Vzz_1e21_V_per_m2": 8.82, "asymmetry": 0.41}, "Se2": {"Vzz_1e21_V_per_m2": -9.54, "asymmetry": 0.66}, "Se3": {"Vzz_1e21_V_per_m2": -4.03, "asymmetry": 0.98}, "Se4": {"Vzz_1e21_V_per_m2": -3.63, "asymmetry": 0.47}, "Se5": {"Vzz_1e21_V_per_m2": 15.5, "asymmetry": 0.34}}}, "ground_state": {"method": "r²SCAN+rVV10", "program": "dft", "energy_above_hull_meV_per_atom": 24, "magnetic_order": "none"}, "notes_on_the_results": {"notes": ["Where the asymmetry is near 1, Vzz's sign and axis say little.", "The remaining notes are on the crystal's structure and ground state.", "At its size, the gap in r²SCAN+rVV10 is typically 20 to 40% too narrow, by our tests, and can be under half the real one."]}, "run_times": {"this_property": ["r²SCAN+rVV10 single point with electric field gradients (18 atoms, 120 k-points): 29 s on 16 vCPUs (AMD EPYC)."]}}